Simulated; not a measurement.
{"formula": "MnGeO4", "space_group": "Cmmm", "property": "band gap and magnetic moments under pressure", "method": {"name": "r²SCAN+U (U = 1.7 eV on Mn), from cells of slightly less and more volume with the shape and atoms relaxed, at 0 K", "program": "dft", "known_error": "In our tests of r²SCAN on nine mostly stiff crystals without moments, the gap's dE/d ln V was on average 1.0 eV from the measured one and its dE/dP 7 meV per GPa, though a soft crystal's error per GPa can be many times that, and those tests say nothing of a magnet's slopes."}, "notes": ["The remaining notes are on the crystal's structure and ground state.", "In our tests on oxides, the gap in r²SCAN with a U missed measured ones by 0.5 eV on average, and was about as often too wide as too narrow.", "r²SCAN+U can choose the wrong magnetic order, or give one to a crystal that really has none."], "structure": {"cell": {"a": 6.216, "b": 6.245, "c": 2.875}, "sites": [["Mn", "2a", 0, 0, 0], ["Ge", "2c", 0.5, 0, 0.5], ["O", "4g", 0.3064, 0, 0], ["O", "4j", 0, 0.1948, 0.5]], "relaxed_in": "r²SCAN+U (U = 1.7 eV on Mn)", "starting_structure": "a guess, made by putting other elements into another crystal's structure, and relaxing or resizing it with learned potentials"}, "values": {"gap_slope_with_pressure_meV_per_GPa": 31.1, "gap_slope_with_log_volume_eV": -7.72, "least_direct_gap_slope_with_log_volume_eV": -7.72, "log_moment_slope_with_log_volume": 0.45, "hydrostatic_bulk_modulus_GPa": 248}, "ground_state": {"method": "r²SCAN+U", "program": "dft", "energy_above_hull_meV_per_atom": 0, "band_gap_eV": 1.01, "magnetic_order": "antiferromagnetic"}, "notes_on_the_results": {"notes": ["With 2% less and more volume (steps of 0.02 in ln V), and the shape and atoms relaxed, in the same magnetic order, the pressure changes by +5.22 and −4.70 GPa, which is a bulk modulus of 248 GPa. Each 1% of volume changes a by 0.38%, b by 0.40% and c by 0.22%.", "The r²SCAN+U gap changes by +156 meV when squeezed and by −153 meV when stretched, so dE/d ln V is −7.72 eV and dE/dP is 31.1 meV per GPa.", "The gap stays direct, so the least direct gap has nearly the same slope.", "The integral of the spin density's size, which is 0.55 μB per atom, changes by −0.86% when squeezed and by +0.93% when stretched, so d ln m/d ln V is 0.45."]}, "run_times": {"this_property": ["r²SCAN+U relaxation in a fixed cell, 6 runs (12 atoms, 330 k-points, spin-polarised): from 10 s (1 step) to 15 s (3 steps) on 16 vCPUs (AMD EPYC), summing to 77 s.", "r²SCAN+U single point with band energies, 3 runs (12 atoms, 330 k-points, bands at 52 k-points, spin-polarised): 11 to 12 s each on 16 vCPUs, summing to 35 s.", "Together these used 30 vCPU-minutes."]}}